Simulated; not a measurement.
{"formula": "Rb2K2O(NO2)2", "space_group": "Immm", "property": "spin–orbit splittings at the band edges", "method": {"name": "r²SCAN with spin–orbit coupling", "program": "dft", "known_error": "In our tests on 11 semiconductors with no atom heavier than tellurium, r²SCAN's split-off energies were typically 5% under the measured ones (in Carrier and Wei, arXiv:cond-mat/0403409), while its gaps are usually too narrow, and its spin splittings have had only one test against measurement (Sakano et al., arXiv:1205.3005)."}, "notes": ["The bands, and so the gap, were made self-consistent with spin–orbit coupling, with no atom moved.", "The crystal has an inversion, which with time reversal keeps every level twofold, so no band's spins are split.", "Coordinates of k are in the reciprocal axes of the conventional cell."], "caution": "The crystal's structure or ground state is in some doubt; see the notes after the results.", "values": {"r²SCAN_gap_without_the_coupling_eV": 0.14, "r²SCAN_gap_with_the_coupling_eV": 0.14, "valence_top_at": "Γ", "conduction_bottom_at": "near k = (0.53, 0, 0.03)", "valence_spin_splitting_meV": 0, "valence_spin_splitting_coefficient_α_eV_Å": 0, "conduction_spin_splitting_meV": 0, "conduction_spin_splitting_coefficient_α_eV_Å": 0}, "structure": {"cell": {"a": 5.137, "b": 5.359, "c": 16.503}, "sites": [["Rb", "4i", 0, 0, 0.1644], ["K", "2b", 0, 0.5, 0.5], ["K", "2d", 0.5, 0, 0.5], ["N", "4i", 0, 0, 0.3843], ["O", "2a", 0, 0, 0], ["O", "8l", 0, 0.1989, 0.3438]], "relaxed_in": "r²SCAN", "starting_structure": "a calculated one, made by putting other elements into a structure from the Materials Project or the Crystallography Open Database and relaxing it with the learned potential PET-OMat"}, "ground_state": {"method": "r²SCAN", "program": "dft", "energy_above_hull_meV_per_atom": 46, "magnetic_order": "none"}, "notes_on_the_results": {"notes": ["Without the coupling, neither edge is a threefold level that lies clear of the other bands, so no split-off energy is given.", "The remaining notes are on the crystal's structure and ground state.", "In r²SCAN, a gap as narrow as this crystal's is often half the real one, or less."]}, "run_times": {"this_property": ["r²SCAN+SOC single point with band energies (11 atoms, 64 k-points, with a search for the band edges over many further k-points): 17 s on 16 vCPUs (Intel Xeon)."]}}